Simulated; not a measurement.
{"formula": "Mn2PdTe4", "space_group": "C2/m", "property": "orbital make-up of the electronic states", "method": {"name": "r²SCAN, with Löwdin's projections of the states", "program": "our DFT code", "known_error": "In our tests on 61 crystals, our DFT code and VASP agreed within 0.05 eV on a centre and 1 point on a share nine times in ten, but another choice of orbitals often changes a share by 10 to 60% of itself, and typically moves a centre by 0.1 eV, or by 0.3 for an early metal's d and 0.7 for a metal's p."}, "notes": ["Our DFT code projects the states on free atoms' orbitals, made orthogonal by Löwdin's method, and our own script averages over energy, so counts and shares are approximate.", "A shell's centre is the mean energy of the middle 80% of its filled states, over all its element's atoms, and its marks are the means around their 10% and 90% points. Its count includes its share of the bonds, so a formally empty shell has one too.", "Energies are from the Fermi level, and states are counted down to −12 eV, or −17 for Te 5s and Te 5p. A shell may have gaps between its marks, so its centre is a mean and needn't be a level. Weight in a distant band can pull a mark far out, and the centre too.", "Densities of states are of both spins, and are converged to about 5%, except beside narrow peaks and in dips. Those at the Fermi level are averaged over about 0.1 eV, so beside a steep edge they take in its tail.", "The rest of the states lies in shells that aren't named, such as most elements' outer s, or in no orbital, as between the atoms. Most metals' empty p shells aren't projected on, so their neighbours' counts and shares take in part of that weight.", "These states are calculated without spin–orbit coupling, which would split Te 5p.", "The remaining notes are on the crystal's structure and ground state.", "r²SCAN can give a metal moments that are too large, or that the real one lacks, and can choose the wrong order."], "structure": {"cell": {"a": 13.887, "b": 4.09, "c": 6.923, "beta": 118.92}, "sites": [["Mn", "4i", 0.2563, 0, 0.2858], ["Pd", "2a", 0, 0, 0], ["Te", "4i", 0.1128, 0, 0.4495], ["Te", "4i", 0.3634, 0, 0.0231]], "relaxed_in": "r²SCAN", "starting_structure": "a calculated one from the Alexandria database"}, "values": {"filled_shells": {"Mn 3d": {"electrons_per_atom": 5.5, "centre_eV": -3.4, "lower_mark_eV": -4.6, "upper_mark_eV": -1.5}, "Pd 4d": {"electrons_per_atom": 9.3, "centre_eV": -3.23, "lower_mark_eV": -4.9, "upper_mark_eV": -1.5}, "Te 5s": {"electrons_per_atom": 1.9, "centre_eV": -11.57, "lower_mark_eV": -12.4, "upper_mark_eV": -7.8}, "Te 5p": {"electrons_per_atom": 4.5, "centre_eV": -3.2, "lower_mark_eV": -5.4, "upper_mark_eV": -0.8}}, "states_at_the_fermi_level_per_eV_per_atom": 0.42, "mean_states_per_eV_per_atom_in_ranges_from_the_fermi_level": {"−1.5 to 0 eV": 0.58, "−0.3 to 0 eV": 0.44, "0 to 0.3 eV": 0.43, "0 to 1.5 eV": 0.42}, "shares_at_the_fermi_level_percent": {"Te 5p": 62, "Mn 3d": 16, "Pd 4d": 13, "Te 5s": 2, "the rest": 6}, "states_at_the_fermi_level_per_eV_per_atom_of_its_element": {"Mn 3d": 0.24, "Pd 4d": 0.4, "Te 5s": 0.019, "Te 5p": 0.46}}, "ground_state": {"method": "r²SCAN", "program": "our DFT code", "energy_above_hull_meV_per_atom": 71, "magnetic_order": "antiferromagnetic"}, "notes_on_the_results": {"notes": ["Within 1.5 eV of the Fermi level the density of states, per eV and atom and averaged over about 0.1 eV, is highest (0.77) at −0.80 eV. Within 1.5 eV of the Fermi level it is lowest (0.12) at +1.25 eV."]}, "run_times": {"this_property": ["Our DFT code, r²SCAN single point with density of states (14 atoms, 9×9×9 k-mesh, 17×17×17 k-mesh for the density of states, spin-polarised): 5.8 min on 16 vCPUs (AMD EPYC)."]}}